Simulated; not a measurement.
{"formula": "Bi4Se3S3", "space_group": "Pmc2_1", "property": "self-trapping of a carrier as a small polaron", "of": {"carrier": "hole"}, "method": {"name": "r²SCAN+rVV10 supercell at one k-point, searched from several distortions in PBEsol, with the carrier's self-interaction avoided by taking its energy from an orbital of the distorted, neutral cell and its forces from a run with a twentieth of it", "program": "VASP 6.6.1, with our DFT code for the permittivities", "known_error": "In 34 cases in oxides and halides, of which only three were free holes, it agreed with measurement on whether a carrier traps itself."}, "notes": ["Only a few of the crystal's bonds and sites were distorted, so a trap elsewhere isn't ruled out.", "The values leave out spin–orbit coupling.", "The remaining notes are on the crystal's structure and ground state.", "Without spin–orbit coupling, the gap in r²SCAN+rVV10 of a compound of Pb, Bi or Po can be far wider than the real one, as it is in PbTe and Bi₂Te₃.", "With spin–orbit coupling a gap in r²SCAN+rVV10 is usually too narrow, so it needn't be nearer the real one than the gap without."], "structure": {"cell": {"a": 4.062, "b": 11.312, "c": 11.572}, "sites": [["Bi", "2a", 0, 0.0877, 0], ["Bi", "2a", 0, 0.2911, 0.3265], ["Bi", "2b", 0.5, 0.2114, 0.6505], ["Bi", "2b", 0.5, 0.4215, 0.9702], ["Se", "2a", 0, 0.0469, 0.7099], ["Se", "2a", 0, 0.3846, 0.5433], ["Se", "2b", 0.5, 0.1177, 0.4337], ["S", "2a", 0, 0.3075, 0.8651], ["S", "2b", 0.5, 0.1991, 0.1063], ["S", "2b", 0.5, 0.4456, 0.2738]], "relaxed_in": "r²SCAN+rVV10", "starting_structure": "a calculated one from the Materials Project"}, "values": {"trapping_energy_eV": 0.0}, "ground_state": {"method": "r²SCAN+rVV10", "program": "our DFT code", "energy_above_hull_meV_per_atom": 11, "magnetic_order": "none"}, "notes_on_the_results": {"notes": ["The supercell has 60 atoms, and its images lie 11.3 Å apart. In that cell, at one mean-value k-point, away from Γ, VASP relaxed eight starting distortions with PBEsol, in which none bound the hole, and then the likeliest of them with r²SCAN+rVV10. In r²SCAN+rVV10, at that k-point, the undistorted cell's highest filled orbital is 44% on Se, 35% on S and 21% on Bi, counting only what lies within spheres about the atoms.", "No self-trapped hole was found. From the likeliest starting structure it spread too far to count as localised in both functionals, even when the forces that it exerts on the atoms were artificially increased. So the trapping energy is given as 0. A large polaron, wider than the cell, isn't ruled out.", "A starting distortion around a single atom was calculated for Se, S and Bi. A lower state may have been missed, since the starting structures covered two of the three sites of Se and two of the three sites of S."]}, "run_times": {"this_property": ["Our DFT code, r²SCAN single point, 2 runs (20 atoms): 25 s (20 k-points) and 49 s (84 k-points) on 4 vCPUs (AMD EPYC).", "Our DFT code, r²SCAN single point with band energies, 2 runs (20 atoms, 20 k-points): 19 s (bands at 18 k-points) and 28 s (bands at 59 k-points) on 16 vCPUs (AMD EPYC).", "Our DFT code, r²SCAN single point with band energies (20 atoms, 20 k-points, bands at 7 k-points): 31 s on 4 vCPUs (AMD EPYC).", "Our DFT code, r²SCAN DFPT Γ-point phonons, permittivity and Born charges with their ground state (20 atoms, 40 k-points, further k-points of its own for the field's response): 5.7 min on 16 vCPUs (AMD EPYC).", "pydefect, finite-size charge corrections: 4 s on 4 vCPUs (Intel Xeon)."]}}